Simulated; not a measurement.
{"formula": "TiMnP", "space_group": "Pnma", "property": "plasma frequency and Fermi velocity", "method": {"name": "r²SCAN", "program": "The DFT code and BoltzTraP2 26.3.1", "known_error": "In our tests on 28 metals, its plasma frequencies missed the measured ones by 13% in the median and were mostly too high, most of all in the magnets Fe and FeSn, at 1.7 and 2.6 times the measured."}, "notes": ["BoltzTraP2 interpolated the bands from 570 irreducible k-points. The sums over the Fermi surface are at 300 K, without spin–orbit coupling. The plasma frequency is Drude's, unscreened. All electrons are taken to have one mean free path λ, which isn't calculated. Correlations that make electrons heavier are left out.", "These are the figures of the magnetic order that is given, and can change much with that order.", "The remaining notes are on the crystal's structure and ground state.", "r²SCAN can give a metal moments that are too large, or that the real one lacks, and can choose the wrong order."], "structure": {"cell": {"a": 6.152, "b": 3.461, "c": 7.282}, "sites": [["Ti", "4c", 0.0373, 0.25, 0.1734], ["Mn", "4c", 0.1376, 0.25, 0.561], ["P", "4c", 0.2576, 0.25, 0.8679]], "relaxed_in": "r²SCAN", "starting_structure": "a calculated one from the Open Quantum Materials Database"}, "values": {"plasma_frequency_eV": 1.74, "rms_fermi_velocity_1e5_m_per_s": 2.77, "resistivity_times_mean_free_path_1e-16_ohm_m2": 47.5, "lowest_plasma_frequency_eV": 1.46, "highest_plasma_frequency_eV": 1.87, "resistivity_times_mean_free_path_along_best_axis_1e-16_ohm_m2": 40.4, "resistivity_times_mean_free_path_along_worst_axis_1e-16_ohm_m2": 66.0, "spin_polarisation_of_current_percent": -55}, "ground_state": {"method": "r²SCAN", "program": "dft", "energy_above_hull_meV_per_atom": 0, "magnetic_order": "ferromagnetic"}, "notes_on_the_results": {"notes": ["The plasma frequency is 1.87 eV along c, 1.86 along b and 1.46 along a, with a root mean square of 1.74.", "The resistivity times λ is 40.4 × 10⁻¹⁶ Ω m² along b, 42.9 along c and 66.0 along a, with a harmonic mean of 47.5.", "The mean plasma frequency is 0.83 eV for the majority spin and 1.53 eV for the minority spin, which add in squares. In these sums the two spins have 0.04 and 0.15 states per eV and atom, with root-mean-square velocities of 2.83 and 2.75 × 10⁵ m/s. With one relaxation time, the current's spin polarisation is 55%, in favour of the minority spin."]}, "run_times": {"this_property": ["r²SCAN single point with band energies, 5 runs (12 atoms, 588 k-points, spin-polarised): from 19 s (bands at 96 k-points) to 33 s (bands at 570 k-points) on 16 vCPUs (AMD EPYC), summing to 2.2 min.", "BoltzTraP2, band interpolation and Boltzmann transport, 3 runs (12 atoms): from 4 s (13 bands, 96 irreducible k-points) to 5 s (14 bands, 570 irreducible k-points) on 4 vCPUs (AMD EPYC), summing to 14 s.", "Together these used 36 vCPU-minutes."]}}